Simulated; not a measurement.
{"formula": "Sr5(PO4)3Br", "space_group": "P6_3/m", "property": "relaxed structure and formation energy", "method": {"name": "r²SCAN", "program": "dft", "known_error": "On oxides and halides in our tests, it missed measured formation enthalpies by 0.07 eV per atom and volumes by 1% on average. Its competing phases and elements may have used one too. Put on one zero, their energies agreed within 0.13 meV per atom in nine of ten, but about one magnetic run in fifty ended in another state."}, "notes": ["A learned potential took the relaxation's first steps, and DFT finished it. No distortion of lower symmetry was looked for, except any that an order of spins or orbitals brings, so the crystal may be unstable against one.", "The hull is built from a list of measured and predicted phases of these elements, in the same method. Most of those were relaxed by a learned potential and then loosely by DFT, which in a few left the potential's cell as it was.", "A label such as Sr1 counts that element's sites, in the structure's order.", "Our list of phases has no other structure of this formula, so none was compared.", "The gap in r²SCAN is typically 20 to 30% too narrow, by our tests."], "structure": {"cell": {"a": 9.993, "c": 7.205}, "sites": [["Sr", "4f", "1/3", "2/3", 0.0019], ["Sr", "6h", 0.0066, 0.2633, 0.25], ["P", "6h", 0.4098, 0.3724, 0.25], ["O", "6h", 0.1394, 0.6564, 0.25], ["O", "6h", 0.5354, 0.1244, 0.25], ["O", "12i", 0.0909, 0.3595, 0.5762], ["Br", "2b", 0, 0, 0]], "relaxed_in": "r²SCAN", "before_relaxation": {"source": "a measured one from the Crystallography Open Database", "space_group": "P6_3/m", "cell": {"a": 9.972, "c": 7.214}, "sites": [["Sr", "4f", "1/3", "2/3", 0.0016], ["Sr", "6h", 0.0088, 0.2643, 0.25], ["P", "6h", 0.4087, 0.3726, 0.25], ["O", "6h", 0.1407, 0.6567, 0.25], ["O", "6h", 0.5352, 0.1234, 0.25], ["O", "12i", 0.0888, 0.3581, 0.5777], ["Br", "2b", 0, 0, 0]]}}, "values": {"formation_energy_eV_per_atom": -3.126, "energy_above_hull_meV_per_atom": 0, "cohesive_energy_eV_per_atom": 5.72, "band_gap_eV": 5.81, "gap_is_direct": false, "least_direct_gap_eV": 5.91, "density_g_per_cm3": 4.28, "volume_Å3_per_atom": 14.83, "magnetic_order": "none", "dimensions_of_bonding": 3, "is_polar": false, "nearest_neighbours_Å": {"P–O": 1.54, "Sr–O": 2.41, "Sr–Br": 3.16}, "neighbours": {"Sr1": "9 O (3 at 2.58, 3 at 2.60 and 3 at 2.86 Å)", "Sr2": "6 O at 2.41 to 2.96 Å and 2 Br at 3.16 Å [1 more O at 3.46 Å]", "P": "4 O (2 at 1.54 and 2 at 1.55 Å)", "O1": "1 P at 1.55 Å and 3 Sr (2 at 2.60 and 1 at 2.96 Å)", "O2 and O3": "1 P at 1.54 to 1.55 Å and 3 Sr at 2.41 to 2.86 Å", "Br": "6 Sr at 3.16 Å"}, "shortest_distances_of_other_pairs_Å": {"Sr–P": 3.3, "Sr–Sr": 3.58}, "lowest_mixture_of_other_formulas": [{"formula": "Sr3(PO4)2", "space_group": "R-3m", "share_of_atoms": 0.929, "formation_energy_eV_per_atom": -3.162, "structure_is_from": "the Materials Project"}, {"formula": "SrBr2", "space_group": "Pnma", "share_of_atoms": 0.071, "formation_energy_eV_per_atom": -2.42, "structure_is_from": "the Materials Project"}], "energy_above_that_mixture_meV_per_atom": -17}, "measured": ["Measured at 293 K: a = 9.972 Å and c = 7.214 Å (Alberius-Henning et al., Zeitschrift für Kristallographie - New Crystal Structures 215, 345, 2000; COD 8101314). The relaxed volume is 0.3% larger. In the measured cell, the relaxed fractional coordinates put every atom within 0.03 Å of its measured place.", "Measured: volume 14.79 Å³/atom (293 K, diffraction)."], "notes_on_the_results": {"notes": ["Through its 9 O, Sr1 shares faces with 2 Sr, edges with 6 Sr and 3 P, and corners with 3 P. Through its 6 O and 2 Br, Sr2 shares edges with 10 Sr and 1 P, and corners with 2 Sr and 4 P. Through its 4 O, P shares edges with 3 Sr, and corners with 6 Sr.", "The formation energy is relative to fcc Sr (ferromagnetic in r²SCAN, unlike the real metal; the moments lower that metal by about 8 meV per Sr atom), black P (measured enthalpies usually start from red P or else from white P, which lies higher), O₂ molecules and solid Br₂.", "The relaxed crystal is itself among the listed phases, one from the Materials Project, and the Materials Project or the COD lists a sample in its space group.", "No moments survive from a start with parallel spins.", "The band gap is indirect, from M to Γ. The least direct gap lies at Γ."]}, "run_times": {"relaxation_and_ground_state": ["The learned potential PET-MAD, first guess at the structure, which DFT may not use (42 atoms): 14 s on 4 vCPUs (AMD EPYC).", "r²SCAN single point, 2 runs (42 atoms): 14 s (80 k-points) and 18 s (36 k-points, spin-polarised) on 16 vCPUs (AMD EPYC).", "r²SCAN relaxation (42 atoms, 36 k-points, 5 steps): 19 s on 16 vCPUs (AMD EPYC).", "r²SCAN single point with band energies, 2 runs (42 atoms, 36 k-points): 19 s (bands at 24 k-points) and 26 s (bands at 48 k-points) on 16 vCPUs (AMD EPYC).", "Together these used 27 vCPU-minutes."]}}